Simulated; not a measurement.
{"material": "A free film of polar orthorhombic (Pca2₁) ZrO2 with (001) faces, 2 layers of cations thick, at its crystal's own lattice, with 1 × (OH⁻ added on the polarisation's positive face and H⁺ added on its negative one) in the cell", "series": ["A free film of polar orthorhombic (Pca2₁) ZrO2 with (001) faces, at its crystal's own lattice, with 1 × (OH⁻ added on the polarisation's positive face and H⁺ added on its negative one) in the cell. What changes is the thickness.", "A free film of polar orthorhombic (Pca2₁) ZrO2 with (001) faces, 2 layers of cations thick, at its crystal's own lattice. What changes is what cancels the polarisation's bound charge.", "A free film of a compound in the phase polar orthorhombic (Pca2₁) with (001) faces, 2 layers of cations thick, at its crystal's own lattice, with 1 × (OH⁻ added on the polarisation's positive face and H⁺ added on its negative one) in the cell. What changes is the compound."], "method": "Plane-wave PAW DFT in VASP 6.6.1, with static nuclei and a 600 eV cutoff, on a neutral periodic film of Zr4O9H2 with 14 Å of vacuum and a dipole correction. It was cut from the crystal's r²SCAN+rVV10 structure (indexed on a cell of 5.273, 5.062 and 5.085 Å at 90.0°, 90.0° and 90.0°), with a face of 5.062 × 5.273 Å at 90.0°. Energies are on a 2×2 k-mesh that is shifted off Γ. Levels are on a 2×2 one with Γ, which can miss a band's edge, and so are HSE06's energies, as differences from r²SCAN+rVV10's. One-shot HSE06 is HSE06's energy and levels on r²SCAN+rVV10's orbitals, without self-consistency. There is no vibrational energy, substrate or electrode. The learned potential PET-MAD, with an electrostatic term of ours, relaxed 792 arrangements of a face on 1 cut of the crystal, with the inside held, and then 38 whole films. It also relaxed 1 start made from the forms that like films take at another thickness or strain, in a smaller cell or in a like compound. With steps from PET-MAD, r²SCAN+rVV10 relaxed 3 structures, and this is the lowest that keeps the phase. The others ended +0.03 and -0.04 eV from it. No larger cell was searched, and no other phase unless this film or a like one fell into it. Every atom was free, with no symmetry. The other functionals' values are single points on that structure and on its crystal's. By our own marks, a film keeps its phase if at most a twentieth of its middle layers' bonds break, as few are new, and as vectors they lie within 0.35 Å of the crystal's on average. A bond that moves by over 1.2 Å counts as broken.", "known_errors": ["We have no measured energy for this sort of ending.", "The crystals' ionisation energies in HSE06, one-shot or self-consistent, against 9 from photoemission on oxides and GaN: 7% off on average (our mark is 10%), and 3 are too large in size; the changes between them are 71% off (mark 50%), and 24 of 27 go the right way. This missed our marks.", "A search with twice the effort, from another seed, found a lower form, by over 0.02 J/m², in 3 of 34 films with an ending or moved ions that keep their phase. The largest gain was 0.09 J/m², or 8% of their mean surface energy.", "The records give the forms so found, but a film with no such start may have missed as much.", "With hydrogen on the faces, the levels depend on which of several nearly tied arrangements is lowest. In 33 of our first 94 watered films with several forms, those within 0.1 eV of each other differed by over 0.5 eV in the vacuum's step, and by up to 1.9 eV, or 30% of an ionisation energy.", "In PBEsol, Quantum ESPRESSO's energies for each area differ from VASP's by 1.1% on average, in 82 of our bare films.", "On average over the 319 of our bare ZrO2 films that had both, one-shot HSE06 differs from self-consistent HSE06 by 0.2% in the energy for each area, +0.05 eV (+0.6%) in the ionisation energy and +0.12 eV (+2.4%) in the gap."], "doubts": ["Some of these results are doubtful; see the notes after them."], "thickness_at_the_crystal's_density_nm": 0.51, "r²SCAN+rVV10_phase": "Of the 14 bonds that its middle has as cut, it has broken 0, and it has made 0 new. As vectors they lie 0.28 Å from the crystal's. The coordination there is 5.5. So it keeps its phase. It is only metastable, as another film that was found lies 0.04 eV a cell (11 meV per cation) lower in r²SCAN+rVV10, at the same lattice. Of the 14 bonds that that one's middle has as cut, it has broken 0, and it has made 1 new. As vectors they lie 0.49 Å from the crystal's. The coordination there is 5.3. So it has left its phase, as it was cut.", "energies": {"about": "The film's energy over that of its crystal and the gases, for the area of its two faces, so it's their mean. The cell takes up 1 H2O, as free molecules at 0 K.", "surface_energy_J_per_m2": {"r²SCAN+rVV10": 1.291, "r²SCAN": 1.117, "PBEsol": 1.04, "LDA": 1.148, "one-shot HSE06": 1.048, "HSE06": 1.046, "spread_as_percent_of_the_main_value": 19}, "the_compound's_usual_phase": "monoclinic (P2₁/c)", "the_film's_energy_over_that_phase's_crystal_and_the_gases_meV_per_cation": {"r²SCAN+rVV10": 1110.3, "r²SCAN": 980.7, "PBEsol": 919.0, "LDA": 996.2, "one-shot HSE06": 935.1, "HSE06": 933.7}, "its_own_crystal's_part_of_that_meV_per_cation": {"r²SCAN+rVV10": 34.8, "r²SCAN": 50.0, "PBEsol": 52.3, "LDA": 40.1, "one-shot HSE06": 62.4, "HSE06": 62.7}, "energy_of_the_change_from_the_bare_film_eV": {"for": "each pair of charges", "r²SCAN+rVV10": -0.893, "r²SCAN": -0.671, "PBEsol": -0.75, "LDA": -1.339, "one-shot HSE06": -0.392, "HSE06": -0.402, "methods_agree_on_the_sign": "yes"}}, "r²SCAN+rVV10_stress": {"about": "The film's stress beyond its crystal's, as the mean of its two faces. It's positive where a face would shrink, and x is along the cell's first axis.", "surface_stress_N_per_m": {"xx": 1.06, "yy": -0.54, "xy": 2.37}}, "r²SCAN+rVV10_polarisation": {"the_crystal's_bound_charge_by_formal_charges": "0.91 e on each face of the cell (55 μC/cm²), positive on the bottom", "opposite_charge_of_the_moved_ions_e": 1, "cations'_mean_shift_against_the_anions_along_x_y_and_the_normal_A": {"in_the_crystal": [0.0, 0.0, -0.289], "in_the_film's_middle": [0.045, -0.06, -0.335]}, "about_that_shift": "The film's is only rough, and can be about 0.1 Å off. It's taken from the anions that are bonded to its middle cations, so it weighs them unevenly and takes in the next layers too."}, "levels_eV": {"the_top's_vacuum_over_the_bottom's": {"r²SCAN+rVV10": -0.29, "r²SCAN": -0.28, "PBEsol": -0.32, "LDA": -0.34, "HSE06": -0.27}, "about_the_edges": "Against the vacuum beside each face. The film's own edges are its last filled and first empty levels, wherever in the film they lie. The crystal's edges are those of the bulk, placed by the mean potential at the middle layers' cations, so they leave out surface states and confinement.", "the_film's_own_edges": {"r²SCAN+rVV10": {"top": {"ionisation_energy": 6.42, "electron_affinity": 2.48}, "bottom": {"ionisation_energy": 6.71, "electron_affinity": 2.77}, "gap": 3.94}, "one-shot HSE06": {"top": {"ionisation_energy": 7.2, "electron_affinity": 2.01}, "bottom": {"ionisation_energy": 7.5, "electron_affinity": 2.3}, "gap": 5.2}, "HSE06": {"top": {"ionisation_energy": 7.17, "electron_affinity": 2.08}, "bottom": {"ionisation_energy": 7.44, "electron_affinity": 2.36}, "gap": 5.09}}, "the_crystal's_edges": {"r²SCAN+rVV10": {"top": {"ionisation_energy": 6.62, "electron_affinity": 2.24}, "bottom": {"ionisation_energy": 6.91, "electron_affinity": 2.53}, "gap": 4.38}, "one-shot HSE06": {"top": {"ionisation_energy": 7.38, "electron_affinity": 1.77}, "bottom": {"ionisation_energy": 7.67, "electron_affinity": 2.06}, "gap": 5.61}, "HSE06": {"top": {"ionisation_energy": 7.38, "electron_affinity": 1.87}, "bottom": {"ionisation_energy": 7.65, "electron_affinity": 2.15}, "gap": 5.51}}}, "r²SCAN+rVV10_structure": {"about": "Coordinations are Hoppe's effective ones, with their weighted bond lengths. An anion's charge is Bader's, with its hydrogens'. A face's anions are those down to 1.2 Å under its outer layer of cations.", "space_group_within_0.05_A": "P1", "its_cut_leaves_two_like_faces": false, "the_crystal": {"coordination": 6.8, "bond_A": 2.148, "bader_charge_e": 2.68, "anions": ["4 O on 3 cations at 2.12 Å, -1.33 e", "4 O on 4 cations at 2.19 Å, -1.35 e"]}, "layers_of_cations_from_the_top": {"coordination": [5.6, 5.3], "bond_A": [2.105, 2.088], "bader_charge_e": [2.63, 2.63]}, "spacings_between_them_A": [2.387], "their_changes_from_the_crystal's_percent": [-6.1], "each_face's_anions_and_any_foreign_ones_inside": {"top": ["1 O on 2 cations at 1.99 Å, -1.23 e", "2 O on 3 cations at 2.15 Å, -1.34 e", "1 O on 4 cations at 2.17 Å, -1.33 e", "1 OH on 2 cations at 2.21 Å, -0.68 e"], "bottom": ["2 O on 2 cations at 1.99 Å, -1.27 e", "1 O on 4 cations at 2.18 Å, -1.36 e", "1 OH on 2 cations at 2.27 Å, -0.71 e"]}, "cell_A": [[5.062, 0.0, 0.0], [0.0, 5.273, 0.0], [0.0, 0.0, 19.8]], "fractional_positions": {"H": "0.5651 0.3829 0.6470; 0.2977 0.4039 0.3530", "O": "0.4777 0.2803 0.6135; 0.5367 0.7710 0.6007; 0.9242 0.3841 0.5228; 0.0719 0.8748 0.5210; 0.4444 0.2418 0.4866; 0.5310 0.7439 0.4691; 0.8797 0.1037 0.4073; 0.0782 0.6364 0.3893; 0.4340 0.2739 0.3596", "Zr": "0.2999 0.5443 0.5445; 0.7074 0.0219 0.5432; 0.7645 0.4514 0.4251; 0.2335 0.9805 0.4215"}}, "notes_on_the_results": {"doubts": ["Its polar shift is only rough, and can be off by up to 40% of the crystal's. It's taken from its middle cations' bonded anions alone, as the film is too thin or too rearranged for their whole cages.", "No barrier towards the lower film was calculated, so this one may only rest on a shoulder on the way there.", "The bare film leaves this phase, so the energy of the change from it includes that, and is only rough. "]}, "run_times": ["a crystal's r²SCAN+rVV10 relaxation in VASP, with steps from PET-MAD, 10 runs (12 to 24 atoms): 274 to 1,537 s each on 16 vCPUs (AMD EPYC, Intel Xeon).", "a search of the faces with the learned potential PET-MAD, 5 runs (12 to 15 atoms): 140 to 323 s each on 16 vCPUs (AMD EPYC, Intel Xeon).", "a film's r²SCAN+rVV10 relaxation in VASP, with steps from PET-MAD, 7 runs (12 to 15 atoms): 154 to 1,291 s each on 8 vCPUs (AMD EPYC, Intel Xeon).", "relaxations with the learned potential PET-MAD, 3 runs (12 to 15 atoms): 24 to 31 s each on 8 vCPUs (AMD EPYC).", "a film's single points in VASP, in r²SCAN+rVV10, r²SCAN, PBEsol and the LDA, with Bader's charges by critic2, 2 runs (12 to 15 atoms): 173 to 239 s each on 8 vCPUs (AMD EPYC, Intel Xeon).", "a film's one-shot HSE06 single point in VASP, after one in r²SCAN+rVV10, 2 runs (12 to 15 atoms): 114 to 131 s each on 16 vCPUs (Intel Xeon).", "a film's HSE06 single point in VASP, after one in r²SCAN+rVV10, 2 runs (12 to 15 atoms): 377 to 417 s each on 16 vCPUs (AMD EPYC, Intel Xeon).", "a crystal's single points in VASP, in r²SCAN+rVV10, r²SCAN, PBEsol and the LDA, with Bader's charges by critic2 (12 atoms): 222 s on 8 vCPUs (AMD EPYC).", "a crystal's one-shot HSE06 single point in VASP, after one in r²SCAN+rVV10, 3 runs (12 atoms): 152 to 197 s each on 8 vCPUs (AMD EPYC).", "a crystal's HSE06 single point in VASP, after one in r²SCAN+rVV10 (12 atoms): 718 s on 16 vCPUs (AMD EPYC).", "a crystal's single points in VASP, in r²SCAN+rVV10, r²SCAN, PBEsol and the LDA, with Bader's charges by critic2, 2 runs (12 atoms): 179 to 240 s each on 16 vCPUs (AMD EPYC).", "a crystal's HSE06 single point in VASP, after one in r²SCAN+rVV10, 2 runs (12 atoms): 1,148 to 1,197 s each on 32 vCPUs (AMD EPYC).", "a crystal's r²SCAN+rVV10 relaxation in VASP, with steps from PET-MAD, 2 runs (12 atoms): 330 to 446 s each on 8 vCPUs (Intel Xeon).", "a molecule's r²SCAN+rVV10 relaxation in VASP, and its single points in the other functionals (3 atoms): 457 s on 16 vCPUs (AMD EPYC)."]}